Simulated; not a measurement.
{"formula": "Ni4Nb2O9", "space_group": "Pbcn", "property": "refractive index and optical absorption", "method": {"name": "r²SCAN+U by independent particles, moved to HSE06's gap, without excitons, local fields, phonons or spin–orbit coupling", "program": "dft", "known_error": "We have no test on magnets, and in our tests on 54 other crystals with direct gaps over 1.2 eV, it missed the refractive index measured below the gap by 3% on average."}, "notes": ["In a magnet one shift for all transitions is crude, and those within an ion's own shell, which colour many such crystals, are missing.", "The onsets share the error of HSE06's gap. In our tests on 44 magnetic insulators of 3d metals, HSE06 missed the measured gap, mostly an edge of absorption, by 0.7 eV on average, and was usually too wide.", "Coordinates of k are in the reciprocal axes of the conventional cell.", "The remaining notes are on the crystal's structure and ground state.", "In our tests on oxides of divalent Mn or Ni, the gap in r²SCAN with a U was mostly too narrow, by up to 1.8 eV.", "r²SCAN+U can choose the wrong magnetic order, or give one to a crystal that really has none."], "values": {"refractive_index_at_long_wavelengths": 2.2, "electronic_permittivity": 4.85, "refractive_index_at_589_nm": 2.27, "refractive_index_at_589_nm_by_polarisation": {"along a": 2.23, "along b": 2.28, "along c": 2.29}, "birefringence_at_long_wavelengths": 0.058, "birefringence_at_589_nm": 0.068, "abbe_number": 25, "onset_of_direct_absorption_at_1_per_μm_eV": 4.03, "onset_above_band_gap_eV": 0.12, "onset_of_direct_absorption_at_10_per_μm_eV": 4.54, "direct_absorption_at_589_nm_per_μm": 0, "efficiency_of_an_ideal_solar_cell_0.5_μm_thick_by_direct_absorption_percent": 0.0}, "structure": {"cell": {"a": 8.734, "b": 5.078, "c": 14.343}, "sites": [["Ni", "8d", 0.1638, -0.004, 0.187], ["Ni", "8d", 0.1649, 0.0067, 0.502], ["Nb", "8d", 0.0303, 0.5041, 0.8551], ["O", "4c", 0, 0.785, 0.25], ["O", "8d", 0.0048, 0.1652, 0.0856], ["O", "8d", 0.1491, 0.348, 0.2512], ["O", "8d", 0.1654, 0.3338, 0.5967], ["O", "8d", 0.1698, 0.3288, 0.9274]], "relaxed_in": "r²SCAN+U (U = 2.4 eV on Ni)", "starting_structure": "a measured one from the Crystallography Open Database"}, "ground_state": {"method": "r²SCAN+U", "program": "dft", "energy_above_hull_meV_per_atom": 12, "magnetic_order": "ferrimagnetic"}, "notes_on_the_results": {"notes": ["Every transition is moved up by 1.08 eV, which makes the least direct gap 3.97 eV, as in HSE06. The band gap in HSE06 is 3.91 eV, and without phonons nothing is absorbed between the two.", "The transition across r²SCAN+U's least direct gap, at a point near k = (0, 0.4, 0), is weak: its Kane energy 2|p|²/m is 0.07 eV, as a mean over polarisations (0.07 along a, 0.00 along b and 0.14 along c). That is summed over the 2 transitions within about 0.03 eV of the lowest. The first transition at that point whose mean Kane energy is 1 eV or more lies 0.88 eV higher.", "Some polarisation reaches 1 per μm at 4.00 eV, and at 4.12 eV all of them do, a spread of 0.12 eV. By axis, it is first reached at 4.05 eV along a, 4.12 eV along b and 4.00 eV along c.", "Up to 11 eV, the mean ε₂, smoothed, has peaks of 5.6 at 6.2 eV and 5.4 at 9.3 eV.", "The remaining notes are on the crystal's structure and ground state.", "Its opposed Ni moments are equal, as in an antiferromagnet, and it counts as ferrimagnetic only because no symmetry relates their sites."]}, "run_times": {"this_property": ["HSE06 single point with band energies (60 atoms, 8 k-points, bands at 1 k-point, spin-polarised): 1.8 min on 32 vCPUs (AMD EPYC).", "r²SCAN+U single point with independent-particle optics, 2 runs (60 atoms, 60 k-points, spin-polarised): 3.5 min (1 k-point for the optics, 206 empty bands) and 34 min (270 empty bands) on 16 vCPUs (AMD EPYC).", "Together these used 11 vCPU-hours."]}}